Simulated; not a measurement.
{"formula": "MgRhF6", "space_group": "P312", "property": "phonon spectrum", "method": {"name": "harmonic phonons by finite displacements in r²SCAN", "program": "The DFT code for the forces and phonopy 4.13 for the dynamical matrices, with our own scripts for the force constants, their interpolation and the sums", "known_error": "In our tests of r²SCAN on magnetic insulators, mostly with a U, the highest optical frequency at Γ, without any longitudinal shift, was typically 1% from the measured one and at worst 35% (17 crystals), and the entropy, which lacks the spins' part, up to 22% too low (4). Those tests had phonopy's usual interpolation, and not this one, which hasn't been tested against measurement. It's least sure for the softest sound waves, which it can make too stiff or too soft, and so for the displacements, above all in layers, chains or molecules."}, "notes": ["The force constants are from frozen waves at 4 distinct wavevectors, on a superlattice that is at least 9 Å across.", "The LO–TO splitting is from Born charges and ε∞ found by perturbation theory with PBEsol+U, on the crystal as relaxed in PBEsol+U, with a U of 3.5 eV on Rh, so the longitudinal modes and the highest frequency are less sure than the rest.", "The optical frequencies at Γ are without the shift of the longitudinal modes.", "On a superlattice under 10 Å across the displacements may be off by 5% or more, since it has few of the long waves on which they rest.", "The sums over the modes are given whether or not the crystal survives to each temperature, and leave out anharmonicity, thermal expansion and the spins' part.", "An instability between the calculated wavevectors could be missed, as could a weak one to a uniform strain.", "The Debye temperature is that of a Debye spectrum with the same mean frequency, and can lie far from the usual one, which rests on the sound waves.", "The remaining notes are on the crystal's structure and ground state.", "r²SCAN can choose the wrong magnetic order, or give one to a crystal that really has none."], "caution": "The crystal's structure or ground state is in some doubt; see the notes after the results.", "values": {"has_imaginary_modes": false, "highest_frequency_cm-1": 667, "optical_frequencies_at_gamma_cm-1": [138, 138, 181, 193, 193, 248, 248, 258, 285, 306, 306, 333, 350, 350, 374, 388, 388, 560, 560, 577, 614], "highest_longitudinal_frequency_at_gamma_cm-1": 663, "frequencies_at_zone_boundary_cm-1": {"M": [77, 88, 128, 129, 160, 183, 202, 216, 227, 229, 269, 274, 287, 300, 310, 318, 368, 369, 387, 456, 561, 585, 610, 649], "A": [85, 85, 138, 141, 141, 183, 183, 214, 243, 243, 268, 293, 293, 309, 309, 381, 381, 404, 404, 416, 569, 569, 620, 667], "L": [108, 109, 119, 135, 147, 170, 195, 205, 211, 230, 260, 280, 302, 316, 337, 359, 375, 388, 444, 500, 567, 587, 600, 605]}, "dispersion_cm-1": {"(ζ, 0, 0)": {"ζ = 0": [0, 0, 0, 138, 139, 181, 193, 194, 248, 258, 260, 285, 305, 306, 333, 350, 374, 380, 388, 394, 560, 577, 614, 652], "ζ = 1/8*": [21, 35, 48, 141, 141, 177, 196, 197, 247, 259, 261, 280, 302, 307, 328, 349, 369, 376, 390, 407, 562, 575, 613, 652], "ζ = 1/4*": [44, 65, 91, 139, 147, 174, 204, 206, 242, 251, 265, 275, 295, 306, 319, 341, 364, 372, 390, 429, 565, 575, 612, 651], "ζ = 3/8*": [66, 83, 120, 131, 154, 176, 212, 212, 231, 236, 267, 274, 290, 302, 312, 326, 366, 370, 388, 448, 562, 582, 611, 650], "ζ = 1/2": [77, 88, 128, 129, 160, 183, 202, 216, 227, 229, 269, 274, 287, 300, 310, 318, 368, 369, 387, 456, 561, 585, 610, 649]}, "(ζ, ζ, 0)": {"ζ = 0": [0, 0, 0, 138, 139, 181, 193, 194, 248, 258, 260, 285, 305, 306, 333, 350, 374, 380, 388, 394, 560, 577, 614, 652], "ζ = 1/6*": [56, 71, 100, 141, 142, 177, 202, 214, 239, 250, 262, 276, 288, 306, 315, 343, 365, 375, 400, 414, 568, 577, 612, 650], "ζ = 1/4*": [83, 94, 117, 136, 139, 184, 209, 213, 236, 248, 262, 273, 277, 300, 305, 347, 370, 374, 392, 413, 568, 594, 613, 642], "ζ = 1/3*": [94, 107, 112, 136, 138, 177, 206, 229, 242, 246, 258, 272, 276, 296, 299, 358, 374, 374, 382, 404, 568, 608, 613, 634], "ζ = 1/2": [77, 88, 128, 129, 160, 183, 202, 216, 227, 229, 269, 274, 287, 300, 310, 318, 368, 369, 387, 456, 561, 585, 610, 649]}, "(0, 0, ζ)": {"ζ = 0": [0, 0, 0, 138, 138, 191, 193, 193, 248, 248, 268, 285, 305, 305, 333, 350, 350, 388, 388, 421, 560, 560, 614, 663], "ζ = 1/8*": [28, 32, 49, 130, 142, 177, 195, 219, 245, 254, 266, 283, 286, 318, 329, 352, 358, 387, 392, 420, 559, 564, 615, 664], "ζ = 1/4*": [52, 66, 93, 121, 146, 173, 205, 231, 243, 254, 263, 275, 289, 318, 322, 363, 369, 390, 397, 418, 561, 569, 617, 665], "ζ = 3/8*": [70, 91, 121, 125, 147, 174, 211, 213, 243, 244, 263, 291, 295, 303, 319, 375, 378, 399, 403, 416, 565, 571, 620, 666], "ζ = 1/2": [85, 85, 138, 141, 141, 183, 183, 214, 243, 243, 268, 293, 293, 309, 309, 381, 381, 404, 404, 416, 569, 569, 620, 667]}}, "density_of_states": {"bin_width_cm-1": 40, "percent_of_modes": [0, 2, 9, 10, 6, 11, 9, 12, 4, 12, 5, 2, 0, 0, 9, 6, 2]}, "mean_frequency_cm-1": 311, "mean_frequency_by_element_cm-1": {"Mg": 309, "Rh": 281, "F": 316}, "debye_temperature_of_the_mean_frequency_K": 596, "widest_gap_cm-1": 50, "branch_groups": [{"branches": 20, "range_cm-1": [0, 509], "kinetic_energy_percent": {"F": 74, "Mg": 15, "Rh": 11}}, {"branches": 4, "range_cm-1": [559, 667], "kinetic_energy_percent": {"F": 78, "Rh": 21}}], "zero_point_energy_meV_per_atom": 57.8, "vibrational_free_energy_meV_per_atom": {"50 K": 58, "100 K": 56, "200 K": 46, "298 K": 28, "600 K": -65, "1000 K": -245}, "vibrational_entropy_J_per_K_mol_atoms": {"50 K": 1.2, "100 K": 5.1, "200 K": 13.9, "298 K": 21.3, "600 K": 36.8, "1000 K": 49.1}, "isochoric_heat_capacity_J_per_K_mol_atoms": {"50 K": 2.9, "100 K": 8.8, "200 K": 16.7, "298 K": 20.3, "600 K": 23.6, "1000 K": 24.4}, "isochoric_specific_heat_at_298_K_J_per_g_K": 0.672, "mean_on_site_force_constant_N_per_m": {"Mg": 152, "Rh": 751, "F": 140}, "rms_displacement_along_one_axis_at_298_K_Å": {"Mg": 0.087, "Rh": 0.075, "F": 0.106}, "rms_displacement_along_one_axis_at_0_K_Å": {"Mg": 0.052, "Rh": 0.033, "F": 0.062}, "rms_displacement_by_axis_at_298_K_Å": {"Mg": {"c": 0.082, "perpendicular to c": 0.09}, "Rh": {"c": 0.071, "perpendicular to c": 0.076}, "F": {"c": 0.108, "perpendicular to c": 0.104}}}, "structure": {"cell": {"a": 4.826, "c": 4.605}, "sites": [["Mg", "1a", 0, 0, 0], ["Rh", "1d", "1/3", "2/3", 0.5], ["F", "6l", 0.0154, 0.344, 0.2537]], "relaxed_in": "r²SCAN", "starting_structure": "a calculated one from the Alexandria database"}, "ground_state": {"method": "r²SCAN", "program": "dft", "energy_above_hull_meV_per_atom": 15, "magnetic_order": "antiferromagnetic"}, "notes_on_the_results": {"notes": ["For the interpolation, each force constant, apart from the dipoles' part, which is summed by Ewald's method, is shared among its pair's periodic images, with weights that fall as the seventh power of their distance, and the shares are then adjusted to meet Born and Huang's conditions of rotational invariance and zero stress. That leaves the modes at the superlattice's own wavevectors as they were calculated.", "The zone's boundary is listed only where a wave doubles the cell. The softest mode there has 46% of its kinetic energy on F, 42% on Rh and 12% on Mg, and moves the atoms mostly perpendicular to c.", "The forces are those of its calculated antiferromagnetic order at 0 K.", "The dispersion's lines are in the reciprocal axes of the conventional cell, and run from Γ up to the wave that doubles the primitive cell. A point with * is interpolated, which is least sure for the lowest branches, and can make a real mode imaginary, or an imaginary one real. At ζ = 0 the longitudinal modes have their shift for that direction. On a superlattice under 10 Å across, a low mode with * can be off by half or more, as one was in our test of HfVGe.", "The remaining notes are on the crystal's structure and ground state.", "The crystal lies 15 meV per atom above another structure of this formula, one from the Materials Project in space group R-3.", "Without a U, the gap in r²SCAN of a compound with moments on an open d shell can be several times too narrow.", "The ground state leaves out spin–orbit coupling, which is strong on Rh, and can change or remove the moments, and with them the order and any gap."]}, "run_times": {"this_property": ["r²SCAN single point, 40 runs (spin-polarised): from 14 s (16 atoms, 324 k-points) to 2.2 min (32 atoms, 162 k-points) on 16 vCPUs, summing to 35 min.", "PBEsol+U single point, 5 runs (16 atoms, spin-polarised): from 7 s (32 k-points, light settings) to 17 s (256 k-points) on 4 vCPUs, summing to 50 s.", "PBEsol+U search for the lowest filling of the orbitals, 2 runs (16 atoms, 18 k-points, spin-polarised, light settings): 5 to 28 s each on 4 vCPUs (AMD EPYC).", "PBEsol+U relaxation (16 atoms, 75 k-points, spin-polarised, 5 steps): 18 s on 4 vCPUs (AMD EPYC).", "PBEsol+U single point with band energies (16 atoms, 256 k-points, bands at 98 k-points, spin-polarised): 17 s on 16 vCPUs (AMD EPYC).", "PBEsol+U single point with band energies (16 atoms, 256 k-points, bands at 22 k-points, spin-polarised): 35 s on 4 vCPUs (AMD EPYC).", "PBEsol+U DFPT permittivity and Born charges with their ground state (16 atoms, 150 k-points, further k-points of its own for the field's response, spin-polarised): 36 s on 16 vCPUs (AMD EPYC).", "phonopy, phonon spectrum and thermal properties from given force constants (8 atoms): 2 s on 4 vCPUs (AMD EPYC).", "phonopy, phonon spectrum and thermal properties from given force constants (8 atoms): 16 s on 1 vCPU (Intel Xeon).", "phonopy, phonon density of states from given force constants (8 atoms): 7 s on 1 vCPU (Intel Xeon).", "phonopy, phonon dispersion from given force constants (8 atoms): 1 s on 1 vCPU (Intel Xeon).", "Together these used 9.8 vCPU-hours."]}}